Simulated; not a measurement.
{"formula": "(NH4)2ReI6", "space_group": "P4/mnc", "property": "magnetic ground state among collinear orders", "method": {"name": "r²SCAN+rVV10", "program": "dft", "known_error": "On insulators without a U in our tests, it told rightly whether a magnet has a net moment or is an antiferromagnet in 124 of 135, missed measured ordered moments by 0.4 μB on average, and gave an order to 9 of 22 that really have none. Its competing phases and elements may have used any of our builds. Put on one zero, their energies agreed within 0.13 meV per atom in nine of ten, but about one magnetic run in fifty ended in another state."}, "notes": ["The moments are spins alone, and a site's is that within a sphere whose radius is about 0.4 of its atom's shortest bond. That holds only a third to three quarters of a 4d or 5d ion's spin.", "The values with spin–orbit coupling rest on a further run, with no atom moved and the spins started along c. All the others leave it out.", "Without a U, the gap in r²SCAN+rVV10 of a compound with moments on an open d shell can be several times too narrow.", "The magnetic orders were compared without spin–orbit coupling, which is strong on Re, and can change which is lowest."], "caution": "Some of these results are doubtful; see the notes after them.", "values": {"magnetic_order": "antiferromagnetic", "kind_of_order_is_decided_in_this_method": true, "net_moment_μB_per_formula_unit": 0.0, "site_moments_μB": {"Re": [2.12, -2.12]}, "with_spin_orbit": {"sizes_of_spin_moments_μB": {"Re": 2.06}}, "without_it_on_the_same_k_points": {"sizes_of_spin_moments_μB": {"Re": 2.12}}, "list_of_orders": [{"order": "the ground state's order (spins opposed in none of the Re–Re pairs at 7.75 Å and all at 8.05 Å)", "energy_meV_per_magnetic_atom": -13.1}, {"order": "spins opposed in all of the Re–Re pairs at 7.75 Å and half at 8.05 Å", "energy_meV_per_magnetic_atom": -11.9}, {"order": "spins opposed in half of the Re–Re pairs at 7.75 Å and half at 8.05 Å", "energy_meV_per_magnetic_atom": -9.4}, {"order": "spins opposed in none of the Re–Re pairs at 7.75 Å and half at 8.05 Å", "energy_meV_per_magnetic_atom": -7.1}, {"order": "parallel spins", "energy_meV_per_magnetic_atom": 0}]}, "structure": {"cell": {"a": 7.749, "c": 11.781}, "sites": [["N", "4d", 0, 0.5, 0.25], ["H", "16i", 0.0013, 0.3922, 0.1994], ["Re", "2a", 0, 0, 0], ["I", "4e", 0, 0, 0.233], ["I", "8h", 0.197, 0.2925, 0]], "relaxed_in": "r²SCAN+rVV10", "starting_structure": "a measured one from the Crystallography Open Database"}, "ground_state": {"method": "r²SCAN+rVV10", "program": "dft", "energy_above_hull_meV_per_atom": 8}, "notes_on_the_results": {"notes": ["By their coarse meshes of k-points, the list's energies can be several meV off.", "Spins are parallel out to 7.75 Å, and opposed in all of the Re–Re pairs at 8.04 Å and in none at 10.96 Å. The spins form alternating (001) layers, 5.9 Å apart. With its spins parallel, the net moment is 3.00 μB per formula unit, which counts the spin outside the spheres too.", "This is the lowest state found from six collinear starts. The list's distances and energies, per Re, are from rougher runs with fewer k-points, on the structure relaxed from parallel spins. With the two compared states relaxed and with the full k-points, this state lies 13.6 meV per Re below parallel spins. The list leaves out the state without moments, which lies at +1272."]}}